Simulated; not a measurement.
{"formula": "Pu(HPO3)2", "space_group": "P-3m1", "property": "band gap", "method": {"name": "HSE06, without phonons or spin–orbit coupling", "program": "dft", "known_error": "We have no test on such magnets, and in our tests on four magnetic dioxides of actinides HSE06 missed the measured gap by 0.3 eV on average."}, "notes": ["Whether the gap is direct is judged in the zone of the magnetic cell, which is twice as large as the crystal's primitive cell and folds its bands.", "Spin–orbit coupling, which is left out, splits a partly filled f shell, and may change this gap markedly.", "The remaining notes are on the crystal's structure and ground state.", "A partly filled 5f shell has several states in r²SCAN, and a calculation can end in one that is up to 0.1 eV per atom above the lowest, with another gap and another ranking of the magnetic orders.", "r²SCAN puts the filled 5f levels of plutonium too high and the empty ones too low, so the real gap may be much wider than r²SCAN's, as it was by 1.5 to 2 eV in our tests of three dioxides.", "r²SCAN+rVV10 can choose the wrong magnetic order, or give one to a crystal that really has none."], "caution": "The crystal's structure or ground state is in some doubt; see the notes after the results.", "values": {"band_gap_eV": 3.47, "gap_type": "indirect, but nearly direct", "least_direct_gap_eV": 3.49, "band_gap_with_spin_orbit_eV": null}, "structure": {"cell": {"a": 5.716, "c": 5.206}, "sites": [["Pu", "1a", 0, 0, 0], ["H", "2d", "1/3", "2/3", 0.5894], ["P", "2d", "1/3", "2/3", 0.321], ["O", "6i", 0.1859, 0.8141, 0.2368]], "relaxed_in": "r²SCAN+rVV10", "starting_structure": "a calculated one, made by putting other elements into a structure from the Materials Project or the Crystallography Open Database and relaxing it with the learned potential PET-OMat"}, "ground_state": {"method": "r²SCAN+rVV10", "program": "dft", "energy_above_hull_meV_per_atom": 88, "band_gap_eV": 1.6, "band_gap_with_spin_orbit_eV": 1.37, "magnetic_order": "antiferromagnetic", "kind_of_order_is_decided_in_this_method": false}, "notes_on_the_results": {"notes": ["HSE06 with spin–orbit coupling isn't set up here for magnets. The change that the coupling makes in r²SCAN+rVV10 would leave a gap of 3.24 eV, but what it does to this partly filled shell there needn't hold in HSE06.", "The remaining notes are on the crystal's structure and ground state.", "The crystal's relaxation moved far from the starting structure.", "The ground state's moments on plutonium are the spins alone, without the orbital moments that spin–orbit coupling brings. The real moments on plutonium, and their order, may be quite different, or they may vanish.", "The magnetic order is undecided, since the lowest states are too close to rank with confidence.", "The gap depends on the order: in r²SCAN+rVV10 and on the same k-points, another state, with a net moment of 4.0 μB per formula unit, has a gap that is 0.30 eV narrower.", "In its magnetic order, a distortion strains the crystal by up to 1.6% and shifts atoms by up to 0.08 Å, which is averaged out in the structure that is given."]}, "run_times": {"this_property": ["HSE06 single point with band energies, 2 runs (22 atoms, 30 k-points, bands at 8 k-points, spin-polarised): 8.5 to 11 min each on 16 vCPUs.", "PBEsol+U single point, 2 runs (22 atoms, 12 k-points, spin-polarised): 7 to 12 s each on 4 vCPUs (AMD EPYC).", "PBEsol+U search for the lowest filling of the orbitals (22 atoms, 12 k-points, spin-polarised, light settings): 25 s on 4 vCPUs (AMD EPYC).", "Together these used 5.1 vCPU-hours."]}}